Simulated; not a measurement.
{"formula": "ZrNb2C3", "space_group": "Immm", "property": "electric field gradients and quadrupole couplings", "method": {"name": "r²SCAN", "program": "dft", "known_error": "In our tests on 74 crystals, 83 quadrupole couplings of various elements lay typically 10% from the measured ones, and within 25% four times in five, though small ones can be far off."}, "notes": ["The gradients are for atoms at rest. Vzz is the tensor's principal value of largest size. A coupling is the size of eQVzz/h, for the isotope's tabulated quadrupole moment Q (Stone, IAEA, INDC(NDS)-0833, 2021). A site's number counts its element's sites in the structure's order."], "caution": "Some of these results are doubtful; see the notes after them.", "values": {"sites": {"Zr": {"Vzz_1e21_V_per_m2": -2.27, "asymmetry": 0.7, "isotope": "91Zr", "quadrupole_coupling_size_MHz": 9.65, "highest_NQR_line_MHz": 2.68}, "Nb": {"Vzz_1e21_V_per_m2": -1.22, "asymmetry": 0.84, "Vzz_axis": "along c", "isotope": "93Nb", "quadrupole_coupling_size_MHz": 9.43, "highest_NQR_line_MHz": 1.48}, "C1": {"Vzz_1e21_V_per_m2": -0.35, "asymmetry": 0.0}, "C2": {"Vzz_1e21_V_per_m2": 0.22, "asymmetry": 0.02}}}, "structure": {"cell": {"a": 3.217, "b": 4.556, "c": 9.652}, "sites": [["Zr", "2a", 0, 0, 0], ["Nb", "4i", 0, 0, 0.3347], ["C", "2d", 0.5, 0, 0.5], ["C", "4j", 0.5, 0, 0.1712]], "relaxed_in": "r²SCAN", "starting_structure": "a calculated one from the Alexandria database"}, "ground_state": {"method": "r²SCAN", "program": "dft", "energy_above_hull_meV_per_atom": 16, "magnetic_order": "none"}, "notes_on_the_results": {"notes": ["By Löwdin's projections, Nb's d orbitals hold 3.87 electrons, and dxy + dx²−y² − (dxz + dyz)/2 − dz² is −0.02, with z along the axis of Vzz. These counts move charge from anions to cations, so they compare only between sites with like neighbours, and to about 0.03 electron. A positive imbalance makes Vzz more positive, but uneven p orbitals, which aren't counted, often outweigh it.", "At Zr, C1 and C2, a coarser mesh of k-points may change the gradient by up to a quarter, or by 0.04 × 10²¹ V/m² where it is small.", "Where the asymmetry is near 1, Vzz's sign and axis say little."]}, "run_times": {"this_property": ["r²SCAN single point with electric field gradients (6 atoms, 6,000 k-points): 10 s on 16 vCPUs (AMD EPYC).", "r²SCAN single point with electric field gradients (6 atoms, 2,560 k-points): 15 s on 4 vCPUs (AMD EPYC).", "r²SCAN single point (6 atoms, 1,125 k-points): 11 s on 4 vCPUs (AMD EPYC).", "Together these used 4.4 vCPU-minutes."]}}